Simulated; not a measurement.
{"formula": "BaCu3InS4", "space_group": "Ama2", "property": "point defect", "of": {"defect": "S vacancy", "site": ["S", "4b", 0.25, 0.4056, 0.7296]}, "method": {"name": "HSE06 supercell at one k-point, with the atoms held where r²SCAN left them after a search in PBEsol, and corrected for its size", "program": "VASP 6.6.1, with our DFT code for the band gap and the permittivities, and pydefect 0.10.1 for the correction", "known_error": "Seven anion vacancies' levels were 0.5 eV from measured ones on average."}, "notes": ["The remaining notes are on the crystal's structure and ground state.", "r²SCAN puts Cu's and Ag's filled d levels too high, so such a compound's gap is typically 0.6 to 1.1 eV too narrow, and can close."], "caution": "Some of these results are doubtful; see the notes after them.", "values": {"host_band_gap_eV": 2.03, "stable_charges": [1, 0], "further_charges_may_be_stable": true, "transition_levels": [{"charges": "+1/0", "above_valence_band_eV": 0.06, "below_conduction_band_eV": 1.96}]}, "structure": {"cell": {"a": 10.557, "b": 10.763, "c": 6.684}, "sites": [["Ba", "4a", 0, 0, 0], ["Cu", "4b", 0.25, 0.1126, 0.2976], ["Cu", "8c", 0.1234, 0.2136, 0.5879], ["In", "4b", 0.25, 0.3653, 0.0888], ["S", "4b", 0.25, 0.0754, 0.7508], ["S", "4b", 0.25, 0.4056, 0.7296], ["S", "8c", 0.0738, 0.248, 0.2547]], "relaxed_in": "r²SCAN", "starting_structure": "a calculated one from the Open Quantum Materials Database"}, "ground_state": {"method": "r²SCAN", "program": "our DFT code", "energy_above_hull_meV_per_atom": 12, "magnetic_order": "none"}, "notes_on_the_results": {"notes": ["Charges from +2 to 0 were calculated, in a supercell of 54 atoms whose images lie 10.6 Å apart. There, at one mean-value k-point, away from Γ, VASP relaxed eight defect structures with PBEsol, and then, with r²SCAN, the best at each charge that the defect held. A relaxation stops, often at its first step in the second functional, once it is predicted to gain under 4 meV more in the first or 8 meV in the second, and that gain is counted. One that runs out of steps may have up to 50 meV left. The size correction (after Kumagai and Oba) uses a static permittivity taken as 12.3 to 13.5 by axis. In our DFT code's perturbation theory with r²SCAN a polar vibration is too near zero in frequency to fix the permittivity, and that vibration is taken as real and very soft. Of three sites it is on the one that is lowest at a charge of +2, by 0.05 and 0.08 eV in PBEsol. Its other charges were started only there, and on another site its levels may differ.", "VASP then ran HSE06 on two of the defect's structures and on the perfect cell, with the atoms held. Those are the states that were stable in r²SCAN or might become so, and the hybrid hasn't tested any other charge. The valence-band top is the perfect cell's highest level, moved by r²SCAN's step from its k-point to the true top, and the gap of 2.0 eV is HSE06's by our DFT code.", "As the Fermi level rises through the gap, the defect's charge goes from +1 to 0. (+1/0) lies 0.06 eV above the valence-band top and 1.96 eV below the conduction-band bottom. No negative state was found to be stable in the gap.", "Counting from the valence-band top, the study from r²SCAN's energies, in the same gap, has no level in the gap.", "At a charge of +1, with one unpaired electron and 52% of the atoms' spin on one S, two Cu and one In, its 3 nearest Cu (at first 2.27 to 2.64 Å away) move about 0.2 Å outwards, and its nearest In (at first 2.44 Å away) moves about 0.6 Å inwards. At a charge of 0, its 3 nearest Cu (at first 2.27 to 2.64 Å away) move about 0.2 Å outwards, and its nearest In (at first 2.44 Å away) moves about 0.6 Å inwards.", "At a charge of +1, HSE06 leaves a force of 0.8 eV/Å, net of any in the perfect cell, on an atom, so that state might gain up to some tenths of an eV by relaxing.", "No run was made at a negative charge, since the search stops where PBEsol shows no level of the defect's own for more electrons, so such a state isn't ruled out.", "The level (+1/0) lies so near the valence-band top that the charge +1 may not be stable."]}, "run_times": {"this_property": ["Our DFT code, r²SCAN single point (18 atoms, 32 k-points): 18 s on 4 vCPUs (AMD EPYC).", "Our DFT code, HSE06 single point with band energies (18 atoms, 63 k-points, bands at 1 k-point): 4.7 min on 16 vCPUs (AMD EPYC).", "Our DFT code, r²SCAN single point with band energies (18 atoms, 63 k-points, bands at 4 k-points): 22 s on 4 vCPUs (AMD EPYC).", "Our DFT code, r²SCAN DFPT Γ-point phonons, permittivity and Born charges with their ground state (18 atoms, 75 k-points, further k-points of its own for the field's response): 4.4 min on 16 vCPUs (AMD EPYC).", "Our DFT code, r²SCAN DFPT Γ-point phonons with their ground state (18 atoms, 256 k-points): 5.2 min on 16 vCPUs (AMD EPYC).", "pydefect, finite-size charge corrections, 10 runs: 1 to 3 s each on 4 vCPUs, summing to 21 s.", "Its runs, timed or not, include those on the perfect crystal, and the semilocal search for the defect's structures."]}}